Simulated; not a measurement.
{"formula": "La8IrGa3", "space_group": "P6_3mc", "property": "electric field gradients and quadrupole couplings", "method": {"name": "r²SCAN", "program": "dft", "known_error": "These runs use's own PAW data, which differ from the ground state's."}, "notes": ["The gradients are for atoms at rest. Vzz is the tensor's principal value of largest size. A coupling is the size of eQVzz/h, for the isotope's tabulated quadrupole moment Q (Stone, IAEA, INDC(NDS)-0833, 2021). A site's number counts its element's sites in the structure's order.", "Spin–orbit coupling is left out, which can move the gradients at and beside Ir. In our tests it moved some heavy elements' by next to nothing, and Bi's in Bi₂Se₃ by over half."], "caution": "Some of these results are doubtful; see the notes after them.", "structure": {"cell": {"a": 10.347, "c": 7.815}, "sites": [["La", "2a", 0, 0, 0], ["La", "2b", "1/3", "2/3", 0.0942], ["La", "6c", 0.1659, 0.8341, 0.8133], ["La", "6c", 0.458, 0.542, 0.4909], ["Ir", "2b", "1/3", "2/3", 0.7358], ["Ga", "6c", 0.1665, 0.8335, 0.2199]], "relaxed_in": "r²SCAN", "starting_structure": "a guess, made by putting other elements into a known structure and scaling its cell"}, "values": {"sites": {"La1": {"Vzz_1e21_V_per_m2": -8.56, "asymmetry": 0.0, "isotope": "139La", "quadrupole_coupling_size_MHz": 42.6, "highest_NQR_line_MHz": 9.13}, "La2": {"Vzz_1e21_V_per_m2": 10.9, "asymmetry": 0.0, "isotope": "139La", "quadrupole_coupling_size_MHz": 54.3, "highest_NQR_line_MHz": 11.6}, "La3": {"Vzz_1e21_V_per_m2": 6.71, "asymmetry": 0.18, "isotope": "139La", "quadrupole_coupling_size_MHz": 33.4, "highest_NQR_line_MHz": 7.14}, "La4": {"Vzz_1e21_V_per_m2": -4.77, "asymmetry": 0.09, "isotope": "139La", "quadrupole_coupling_size_MHz": 23.8, "highest_NQR_line_MHz": 5.09}, "Ir": {"Vzz_1e21_V_per_m2": 23.8, "asymmetry": 0.0, "Vzz_axis": "along c (towards a neighbouring La)", "isotope": "191Ir", "quadrupole_coupling_size_MHz": 469, "highest_NQR_line_MHz": 235}, "Ga": {"Vzz_1e21_V_per_m2": -1.51, "asymmetry": 0.94, "isotope": "69Ga", "quadrupole_coupling_size_MHz": 6.25, "highest_NQR_line_MHz": 3.56}}}, "ground_state": {"method": "r²SCAN", "program": "dft", "energy_above_hull_meV_per_atom": 0, "magnetic_order": "none"}, "notes_on_the_results": {"notes": ["By Löwdin's projections in the DFT code, Ir's d orbitals hold 7.93 electrons, and dxy + dx²−y² − (dxz + dyz)/2 − dz² is +0.01, with z along the axis of Vzz. These counts move charge from anions to cations, so they compare only between sites with like neighbours, and to about 0.03 electron. A positive imbalance makes Vzz more positive, but uneven p orbitals, which aren't counted, often outweigh it.", "The gradient at Ir is less sure than the known error says.", "At La1, La2, La3, La4 and Ga, a coarser mesh of k-points may change the gradient by up to a quarter, or by 0.04 × 10²¹ V/m² where it is small.", "Where the asymmetry is near 1, Vzz's sign and axis say little."]}, "run_times": {"this_property": ["r²SCAN single point with electric field gradients (24 atoms, 288 k-points): 6.2 min on 4 vCPUs (Intel Xeon).", "r²SCAN single point with electric field gradients on a coarser k-mesh as a check (24 atoms, 175 k-points): 4.2 min on 4 vCPUs (Intel Xeon).", "r²SCAN single point (24 atoms, 175 k-points): 60 s on 16 vCPUs (Intel Xeon).", "Together these used 58 vCPU-minutes."]}}